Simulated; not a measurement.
{"formula": "RbRuHCl6", "space_group": "P-1", "property": "Bader charges", "method": {"name": "r²SCAN+rVV10, with Bader's analysis of the density", "program": "our DFT code", "known_error": "In our tests on over 100 crystals, our DFT code's and VASP's mean charges of an element differed by 0.01 e in the median, and by about 0.3 e at most, in perchlorates, where our DFT code's match a calculation with all the electrons."}, "notes": ["Sites are numbered by element in the order of the structure's list, and are given only where an element's atoms differ by 0.05 e or more.", "A Bader charge is not an oxidation state: in a salt it's usually smaller, and in an alloy it also counts how the atoms share the space.", "Our own script averages the atoms' charges, and gives any maximum of the density on a bond between two like atoms of a non-metal or metalloid to those atoms.", "The remaining notes are on the crystal's structure and ground state.", "Without a U, the gap in r²SCAN+rVV10 of a compound with moments on an open d shell can be several times too narrow.", "r²SCAN+rVV10 can choose the wrong magnetic order, or give one to a crystal that really has none."], "caution": "The crystal's structure or ground state is in some doubt; see the notes after the results.", "structure": {"cell": {"a": 5.974, "b": 5.98, "c": 6.19, "alpha": 78.11, "beta": 77.18, "gamma": 94.43}, "sites": [["Rb", "1a", 0, 0, 0], ["Ru", "1h", 0.5, 0.5, 0.5], ["H", "1g", 0, 0.5, 0.5], ["Cl", "2i", 0.159, 0.3143, 0.4447], ["Cl", "2i", 0.2865, 0.5661, 0.8344], ["Cl", "2i", 0.4323, 0.848, 0.2924]], "relaxed_in": "r²SCAN+rVV10", "starting_structure": "a calculated one from the Alexandria database"}, "values": {"mean_charges_e": {"Rb": 0.89, "Ru": 1.42, "H": 0.42, "Cl": -0.45}, "charges_of_unlike_sites_e": {"Cl1": -0.41, "Cl2": -0.47, "Cl3": -0.49}, "mean_basin_volumes_Å3": {"Rb": 27.7, "Ru": 12.4, "H": 2.4, "Cl": 27.8}}, "ground_state": {"method": "r²SCAN+rVV10", "program": "our DFT code", "energy_above_hull_meV_per_atom": 41, "magnetic_order": "antiferromagnetic"}, "notes_on_the_results": {"notes": ["The remaining notes are on the crystal's structure and ground state.", "The ground state leaves out spin–orbit coupling, which is strong on Ru, and can change or remove the moments, and with them the order and any gap."]}, "run_times": {"this_property": ["Our DFT code, r²SCAN+rVV10 single point with Bader charges (18 atoms, 100 k-points, spin-polarised): 60 s on 16 vCPUs (Intel Xeon)."]}}